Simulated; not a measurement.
{"formula": "BaMnNpO5", "space_group": "C2/c", "property": "relaxed structure and formation energy", "method": {"name": "r²SCAN+U (U = 1.7 eV on Mn and 1 eV on Np)", "program": "dft", "known_error": "On 18 oxides and halides of Np and Pu in our tests, each left out of the fit of its elements' energies, it missed measured formation enthalpies by 0.04 eV per atom on average, but, partly against estimated enthalpies, it put some halides 0.05 to 0.27 too low."}, "notes": ["A learned potential took the relaxation's first steps, and DFT finished it. No distortion of lower symmetry was looked for, except any that an order of spins or orbitals brings, so the crystal may be unstable against one.", "The values with spin–orbit coupling rest on a further run, with no atom moved and the spins started along c. All the others leave it out.", "The hull is built from a list of measured and predicted phases of these elements, in the same method. Most of those were relaxed by a learned potential and then loosely by DFT, which in a few left the potential's cell as it was.", "The energies of the metals with a U, and of O₂, F₂ and Cl₂, each have a shift that is fitted to measured formation enthalpies.", "A label such as O1 counts that element's sites, in the structure's order.", "The formation energy is relative to bcc Ba, Mn's fitted energy, Np's fitted energy and O₂'s fitted energy.", "Our list of phases has no other structure of this formula, so none was compared.", "The moments on neptunium are the spins alone, without the orbital moment, which opposes the spin and is usually as large or larger. The real moments on neptunium, and their order, may be quite different, or they may vanish.", "Neptunium has no stable isotope, so this crystal is radioactive.", "The formation energy isn't corrected for spin–orbit coupling.", "In our tests on oxides, the gap in r²SCAN with a U missed measured ones by 0.5 eV on average, and was about as often too wide as too narrow.", "With spin–orbit coupling a gap in r²SCAN+U is usually too narrow, so it needn't be nearer the real one than the gap without.", "r²SCAN+U can choose the wrong magnetic order, or give one to a crystal that really has none."], "caution": "Some of these results are doubtful; see the notes after them.", "structure": {"cell": {"a": 7.332, "b": 9.916, "c": 8.077, "beta": 114.51}, "sites": [["Ba", "4e", 0, 0.3289, 0.25], ["Mn", "4e", 0, 0.6906, 0.25], ["Np", "4a", 0, 0, 0], ["O", "4e", 0, 0.063, 0.25], ["O", "8f", 0.0899, 0.195, 0.5903], ["O", "8f", 0.208, 0.4441, 0.9066]], "relaxed_in": "r²SCAN+U (U = 1.7 eV on Mn and 1 eV on Np)", "before_relaxation": {"source": "a calculated one from the Alexandria database", "space_group": "C2/c", "cell": {"a": 7.528, "b": 10.006, "c": 8.192, "beta": 115.89}, "sites": [["Ba", "4e", 0, 0.3265, 0.25], ["Mn", "4e", 0, 0.6924, 0.25], ["Np", "4a", 0, 0, 0], ["O", "4e", 0, 0.0586, 0.25], ["O", "8f", 0.0877, 0.1958, 0.5874], ["O", "8f", 0.2116, 0.4457, 0.9005]]}}, "values": {"formation_energy_eV_per_atom": -2.875, "energy_above_hull_meV_per_atom": 85, "band_gap_eV": 1.42, "gap_is_direct": false, "least_direct_gap_eV": 1.57, "density_g_per_cm3": 6.33, "volume_Å3_per_atom": 16.7, "magnetic_order": "ferromagnetic", "kind_of_order_is_decided_in_this_method": true, "net_moment_μB_per_formula_unit": 6.0, "band_gap_with_spin_orbit_eV": 1.27, "dimensions_of_bonding": 3, "is_polar": false, "nearest_neighbours_Å": {"Mn–O": 2.02, "Np–O": 2.03, "Ba–O": 2.64}, "neighbours": {"Ba": "7 O at 2.64 to 2.87 Å", "Mn": "4 O (2 at 2.02 and 2 at 2.03 Å) [MnO₄ tetrahedron, angles 98 to 114°]", "Np": "6 O (2 at 2.03, 2 at 2.07 and 2 at 2.11 Å) [NpO₆ octahedron, angles 86 to 94°]", "O1": "2 Np at 2.11 Å (146° apart) and 1 Ba at 2.64 Å", "O2": "1 Mn at 2.02 Å, 1 Np at 2.07 Å and 2 Ba at 2.75 and 2.87 Å", "O3": "1 Mn at 2.03 Å, 1 Np at 2.03 Å and 1 Ba at 2.72 Å"}, "shortest_distances_of_other_pairs_Å": {"Ba–Mn": 3.59, "Mn–Np": 3.67, "Ba–Np": 3.78}, "lowest_mixture_of_other_formulas": [{"formula": "BaMnO3", "space_group": "P6_3mc", "share_of_atoms": 0.625, "formation_energy_eV_per_atom": -2.539, "structure_is_from": "the Materials Project"}, {"formula": "NpO2", "space_group": "Fm-3m", "share_of_atoms": 0.375, "formation_energy_eV_per_atom": -3.662, "structure_is_from": "the Materials Project"}], "energy_above_that_mixture_meV_per_atom": 85}, "notes_on_the_results": {"notes": ["Through its 7 O, Ba shares edges with 2 Ba, 1 Mn and 4 Np, and corners with 4 Mn. Through its 4 O, Mn shares an edge with 1 Ba, and corners with 4 Ba and 4 Np. Through its 6 O, Np shares edges with 4 Ba, and corners with 4 Mn and 2 Np (Np–O–Np 146°).", "The gap depends on the magnetic order: on the k-points of the final runs in r²SCAN+U, an order with opposed spins at +10.1 meV per Mn or Np atom has a gap about 0.5 eV wider than the given order's.", "Occupations of the d and f shells' natural orbitals, out of 1 for each spin, with U = 1.7 eV on Mn and 1 eV on Np: Mn, majority 0.99 × 2, 0.98, 0.97, 0.96 and minority 0.09, 0.08 × 2, 0.04 × 2; Np, majority 1.00, 0.45, 0.40, 0.30, 0.17, 0.15, 0.13 and minority 0.26, 0.24, 0.21, 0.12, 0.11, 0.10, 0.00. These 5f orbitals are found without spin–orbit coupling, which would mix them, so the real states are combinations of them.", "The electrons with a U may settle in several states, and this is the lowest that a search found in this cell.", "The band gap is indirect, from the zone-boundary point k = (0, 1, 0) to Γ. Both edges of the gap belong to the majority spin. The least direct gap within one spin lies at the zone-boundary point k = (0, 1, 0). Here k is in the reciprocal axes of the conventional cell."]}, "run_times": {"relaxation_and_ground_state": ["The learned potential PET-OMat, first guess at the structure, which DFT may not use (16 atoms): 10 s on 4 vCPUs (Intel Xeon).", "r²SCAN+U single point, 10 runs (16 atoms, spin-polarised): from 34 s (3×3×3 k-mesh, light settings) to 88 s (48 k-points, light settings) on 4 vCPUs (Intel Xeon), summing to 10 min.", "r²SCAN+U single point, 20 runs (spin-polarised): from 21 s (32 atoms, 21 k-points, light settings) to 3.1 min (32 atoms, 90 k-points) on 16 vCPUs, summing to 23 min.", "r²SCAN+U search for the lowest filling of the orbitals, 2 runs (16 atoms, 12 k-points, spin-polarised, light settings): 38 s to 2.9 min each on 4 vCPUs (Intel Xeon).", "r²SCAN+U relaxation, 3 runs (spin-polarised): from 79 s (16 atoms, 36 k-points, 8 steps) to 6.5 min (32 atoms, 24 k-points, 7 steps) on 16 vCPUs, summing to 10 min.", "r²SCAN+U single point with band energies, 3 runs (16 atoms, 180 k-points, spin-polarised): from 64 s (bands at 33 k-points) to 1.7 min (bands at 108 k-points) on 16 vCPUs (Intel Xeon), summing to 3.9 min.", "r²SCAN+U single point with band energies (16 atoms, 24 k-points, bands at 13 k-points, spin-polarised): 53 s on 4 vCPUs (Intel Xeon).", "r²SCAN+U+SOC single point with band energies, 2 runs (16 atoms, 24 k-points): 73 s (bands at 13 k-points) and 14 min (with a search for the band edges over many further k-points) on 16 vCPUs (Intel Xeon).", "Together these used 15 vCPU-hours."]}}